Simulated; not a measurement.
{"formula": "BiSbO4", "space_group": "C2/c", "property": "relaxed structure and ground state", "method": {"name": "r²SCAN", "program": "dft", "spin_orbit_shift_from": {"band gap": "r²SCAN+SOC", "formation energy": "r²SCAN+SOC"}, "in_general": "The crystal is relaxed with density functional theory in a plane-wave PAW code, using r²SCAN, a meta-GGA functional, with spin. DFT starts from a learned potential's guess (PET-MAD or PET-OMat) where that lies near the starting structure, and from the starting structure too where the guess goes far. A few collinear magnetic orders are tried wherever a moment survives, and the relaxation keeps the starting symmetry unless such an order lowers it. All this is at 0 K, for perfectly ordered crystals, without zero-point energy, spin–orbit coupling, a Hubbard U or long-range dispersion forces."}, "values": {"volume_Å3_per_atom": 13.14, "density_g_per_cm3": 8.31, "formation_energy_eV_per_atom": -1.516, "cohesive_energy_eV_per_atom": 4.21, "band_gap_eV": 3.36, "least_direct_gap_eV": 3.41, "formation_energy_with_spin_orbit_eV_per_atom": -1.429, "band_gap_with_spin_orbit_eV": 3.17, "magnetic_order": "none"}, "structure": {"cell": {"a": 12.056, "b": 4.917, "c": 5.507, "beta": 104.96}, "sites": [["Bi", "4e", 0, 0.2379, 0.25], ["Sb", "4c", 0.25, 0.25, 0], ["O", "8f", 0.0963, 0.0921, 0.9614], ["O", "8f", 0.1879, 0.4599, 0.6828]], "relaxed_in": "r²SCAN", "starting_structure": "a measured one from the Crystallography Open Database", "before_relaxation": {"space_group": "C2/c", "cell": {"a": 12.029, "b": 4.878, "c": 5.452, "beta": 105.29}, "sites": [["Bi", "4e", 0, 0.2375, 0.25], ["Sb", "4c", 0.25, 0.25, 0], ["O", "8f", 0.095, 0.091, 0.966], ["O", "8f", 0.188, 0.458, 0.678]]}}, "measured": ["Measured at 293 K: a = 12.029 Å, b = 4.878 Å, c = 5.452 Å and β = 105.29° (Acta Chemica Scandinavica, 1995; COD 1558107). The relaxed volume is 2.2% larger. In the measured cell, the relaxed fractional coordinates put every atom within 0.04 Å of its measured place."], "notes_on_the_results": {"notes": ["Relaxed BiSbO₄: space group C2/c, 12 atoms in the primitive cell, 13.14 Å³ per atom, 8.31 g/cm³", "Neighbours: Bi has 8 O (4 at 2.15 to 2.31 and 4 at 2.81 to 3.04 Å) [2 more O at 3.59 Å]. Sb has 6 O (2 at 1.97 and 4 at 2.00 Å) [SbO₆ octahedron, angles 83 to 97°]. O1 has 1 Sb at 1.97 Å and 2 Bi at 2.15 and 2.31 Å. O2 has 2 Sb at 2.00 Å (135° apart) and 2 Bi at 2.81 and 3.04 Å. The shortest Bi–Bi distance is 3.61 Å, Bi–Sb 3.62 Å and Sb–Sb 3.69 Å.", "Formation energy: −1.516 eV per atom, from rhombohedral Bi (space group R-3m), rhombohedral Sb (space group R-3m) and O₂ molecules.", "Magnetism: no moments survive from a start with parallel spins.", "Band gap (r²SCAN): 3.36 eV, indirect, from Γ to the zone-boundary point k = (1, 0, 0). The least direct gap is 3.41 eV, at a point near k = (0.57, 0, 0.03). Here k is in the reciprocal axes of the conventional cell.", "Band gap in r²SCAN, with spin–orbit coupling: 3.17 eV, against 3.36 eV without it. With it the least direct gap is 3.21 eV.", "In r²SCAN the coupling raises the formation energy by 0.087 eV per atom, to −1.429."]}, "run_times": {"this_calculation": ["r²SCAN single point, 3 runs (12 atoms): from 6 s (48 k-points) to 23 s (240 k-points) on 4 vCPUs (Intel Xeon), summing to 48 s.", "r²SCAN relaxation (12 atoms, 60 k-points, 6 steps): 23 s on 4 vCPUs (Intel Xeon).", "r²SCAN single point with band energies (12 atoms, 60 k-points, bands at 134 k-points): 8 s on 16 vCPUs (Intel Xeon).", "r²SCAN single point with band energies (12 atoms, 60 k-points, bands at 22 k-points): 9 s on 4 vCPUs (Intel Xeon).", "r²SCAN+SOC single point with band energies, 2 runs (12 atoms, 48 k-points): 6 s (bands at 12 k-points) and 8 s (with a search for the band edges over many further k-points) on 16 vCPUs.", "Together these used 11 vCPU-minutes."]}}